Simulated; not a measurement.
{"molecule": "AlEtCl", "what": "The cross section and rate for the ionisation of chloro(ethyl)aluminium by electrons, with its polarisability, in the gas", "formula": "C2H5AlCl", "ligands": {"Et": "ethyl"}, "about": "Each species is calculated as one molecule in vacuum, in its lowest form found. Molecules are chosen to fill series, and some have never been made.", "series": ["The ions of MEtCl, in the gas", "The ions of AlClX, in the gas", "The ions of AlEtX, in the gas", "The ions of AlEtₙCl, in the gas", "The ions of AlEt₂₋ₙClₙ, in the gas", "The ions of AlEtClₙ, in the gas"], "method": {"structure": "The lowest form found of the neutral, a doublet, from starts that the learned potential OrbMol-v2 proposed. It was relaxed in ωB97X-D3(BJ), in PySCF.", "cross_section": "The binary-encounter-Bethe (BEB) model of Kim and Rudd (Phys. Rev. A 50, 3954), a formula with no fitted constant, on the binding and kinetic energies of Hartree–Fock orbitals from PySCF 2.15.1. Those are in def2-TZVP. The level with the largest share (96%) of the orbital that ωB97X-D3(BJ)'s ion lacks is moved to ωB97M-V's vertical ionisation energy, as is any that lies above that, and the others keep Hartree–Fock's energies, which are often too deep. The rates depend strongly on those levels, so they're rougher than the peak. It's the total over all the ions that a collision gives, but leaves out excitation followed by autoionisation. Orbitals of like energies are listed together. Atoms beyond Ne have that basis uncontracted, and SBKJC core potentials, after Huo and Kim (Chem. Phys. Lett. 319, 576). Ionisation from those cores is left out.", "on_G₀W₀'s_levels": "The same sum, on ωB97X-D3(BJ)'s orbitals in that basis, with their binding energies from PySCF's G₀W₀ (density-fitted, by analytic continuation), and with no level moved. Each estimates a band of the photoelectron spectrum, without spin–orbit coupling, though beyond about 20 eV a real band often breaks up into satellites. Levels that DFT puts deeper than 40 eV only keep DFT's energies, and are marked so. A level's make-up is Löwdin's, in the free atoms' orbitals. Each spin has levels of its own, which only roughly stand for the ion's multiplets.", "dipole_and_polarisability": "ωB97M-V without its VV10 term, in PySCF, with all electrons in x2c-TZVPPall and diffuse functions. The polarisability is the electronic part alone, from the dipole in small static fields."}, "checks_against_measurements": ["On 13 measured peak cross sections of main-group molecules (etchants, CO2 and halides of Si, Ga, Ge and Sn), BEB on Hartree–Fock's levels is off by a mean of 1.54 Å² (20.6%), and it misses the limits that were set beforehand (20% in values, 50% in their differences, and 85% of those with the right sign). Its mean signed error is -9.8%, and its largest is 3.71 Å². Its differences between related molecules are 38% off, and 10 of the 11 that are clearly not zero have the right sign. On those 13, BEB on G₀W₀'s levels is off by 22.7%, and misses the limits too. On 7 more (alcohols, oxides of nitrogen and C2H2), which are too few to judge, the two are off by 12.5% and 20.6%, or 16.1% and 19.5% with a rough value for SiMe4.", "The rates, and the cross sections away from the peak, aren't checked.", "On 240 measured photoelectron bands up to 20 eV, of 50 small closed-shell molecules with no metal (matched in order), G₀W₀ is off by a mean of 0.24 eV (1.6%) and at most 1.0 eV, which passes the limit of 3% that was set beforehand. On 58 measured first bands of closed shells, many with heavy atoms, G₀W₀ is off by a mean of 0.15 eV (1.3%) and at most 0.5 eV, which passes the limit of 3% that was set beforehand. Radicals' aren't checked.", "On 16 measured polarisabilities (of hydrides, halides, three metallocenes and OsO4), ωB97M-V is off by a mean of 0.31 Å³ (3.6%), which passes the limit of 6% that was set beforehand, as do its trends. It had no case like this one, so this counts as unchecked."], "vertical_ionisation_energy_eV": {"ωB97M-V": 7.52, "PBE0-D3(BJ)": 7.68, "r²SCAN-D4": 7.69, "B2GP-PLYP-D3(BJ)": 7.6, "CCSD(T)": 7.63}, "Hartree–Fock_orbitals_[binding_eV,kinetic_eV,electrons]": [[8.3, 15.9, 1, "moved to the ionisation energy"], [10.9, 24.6, 1], [11.8, 24.7, 1], [12.4, 22.1, 4], [13.4, 27.5, 2], [14.0, 31.3, 2], [14.3, 21.8, 1], [14.8, 21.3, 1], [16.0, 22.3, 2], [16.4, 23.8, 2], [22.7, 32.8, 2], [27.6, 33.9, 2], [29.0, 14.3, 2], [305.2, 435.9, 4]], "BEB_cross_section_Å²": {"8 eV": 0.0926, "10 eV": 0.486, "12 eV": 0.9, "15 eV": 2.29, "20 eV": 5.22, "30 eV": 8.98, "50 eV": 11.7, "70 eV": 12.0, "100 eV": 11.4, "200 eV": 8.68, "500 eV": 4.93, "1000 eV": 2.95}, "its_peak": {"eV": 66, "Å²": 12.1}, "BEB_rate_coefficient_for_Maxwellian_electrons_m³_per_s": {"kT = 2 eV": {"value": 6e-16, "with_the_methods'_highest_and_lowest_ionisation_energies": [5.5e-16, 6e-16]}, "kT = 3 eV": {"value": 3.6e-15, "with_the_methods'_highest_and_lowest_ionisation_energies": [3.5e-15, 3.6e-15]}, "kT = 5 eV": {"value": 2e-14, "with_the_methods'_highest_and_lowest_ionisation_energies": [1.9e-14, 2e-14]}, "kT = 10 eV": {"value": 9.3e-14, "with_the_methods'_highest_and_lowest_ionisation_energies": [9.2e-14, 9.3e-14]}}, "on_G₀W₀'s_levels": {"G₀W₀_levels_[binding_eV,kinetic_eV,electrons,make-up]": [[8.0, 16.9, 1, "37% Al 3p, 31% Al 3s"], [10.5, 25.1, 1, "53% C 2p"], [11.2, 25.0, 1, "46% C 2p, 22% Cl 3p"], [11.8, 22.3, 4, "92% Cl 3p"], [12.8, 28.1, 2, "52% C 2p, 46% H 1s"], [13.2, 31.5, 2, "74% C 2p"], [13.6, 22.5, 1, "59% Cl 3p"], [14.0, 22.1, 1, "48% Cl 3p, 22% C 2p"], [15.1, 21.9, 2, "56% C 2p"], [15.5, 24.1, 2, "64% C 2p, 30% H 1s"], [20.4, 33.7, 2, "38% C 2s, 36% H 1s"], [24.1, 34.7, 2, "59% C 2s, 28% H 1s"], [24.6, 14.4, 2, "84% Cl 3s"], [279.3, 435.5, 4, "99% C 1s", "DFT's"]], "BEB_cross_section_Å²": {"8 eV": 0.00453, "10 eV": 0.336, "12 eV": 0.815, "15 eV": 2.54, "20 eV": 5.78, "30 eV": 9.92, "50 eV": 12.8, "70 eV": 13.0, "100 eV": 12.3, "200 eV": 9.31, "500 eV": 5.26, "1000 eV": 3.14}, "its_peak": {"eV": 64, "Å²": 13.1}, "BEB_rate_coefficient_for_Maxwellian_electrons_m³_per_s": {"kT = 2 eV": 5.3e-16, "kT = 3 eV": 3.7e-15, "kT = 5 eV": 2.1e-14, "kT = 10 eV": 1e-13}, "agreement": "Its first level, at 7.97 eV, is 6% above ωB97M-V's vertical ionisation energy. Its peak is 8% above that on Hartree–Fock's levels, and its rate at kT = 3 eV is within 1% of theirs."}, "in_ωB97M-V": {"dipole_moment_D": 2.12, "mean_polarisability_Å³": 11.5}, "atoms_in_ωB97X-D3(BJ)_Å": "Al 0.000 0.000 0.000; C 0.431 0.780 -2.810; C -0.314 1.202 -1.537; H 0.258 1.488 -3.626; H 1.509 0.722 -2.640; H 0.109 -0.206 -3.156; H -1.393 1.275 -1.712; H 0.002 2.203 -1.214; Cl 1.777 -1.157 -0.084", "run_times": ["ωB97X-D3(BJ) relaxations of a neutral species, with its vibrations, and its single points in four functionals and with spin–orbit coupling, and its ions at that structure, its Hartree–Fock orbitals and its dipole in small fields, in PySCF (9 atoms): 481 s on 4 vCPUs (AMD EPYC).", "ωB97X-D3(BJ) single points of a neutral and its cation, with the neutral's Hartree–Fock orbitals and G0W0 levels, in PySCF (9 atoms): 80 s on 4 vCPUs (Intel Xeon)."]}